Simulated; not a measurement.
{"formula": "NaCdAsO4", "space_group": "Pnma", "property": "dielectric response", "method": {"name": "r²SCAN perturbation theory, at 0 K", "program": "dft", "known_error": "In our tests against measurements, in r²SCAN, electronic permittivities of main-group and closed-shell compounds were typically 4% too high (65 crystals), and static ones under 20 were 4% off (85, mostly measured at room temperature)."}, "notes": ["The indices and the reflectance, at normal incidence, hold well below the gap and above the vibrations, and the polarisability is by Clausius and Mossotti's relation. A single permittivity is a mean over directions, and the single index and the reflectance follow from the mean electronic permittivity. The principal indices are listed lowest first, and the birefringence is their spread.", "Tensors have x along a and y in the plane of a and b, and a Born tensor is that of the atom at its site's listed position, with a row for each direction of the field. An element's sites are numbered in the structure's order.", "The listed frequencies are harmonic, at Γ and transverse, with each degenerate set given once. Stability away from Γ wasn't calculated.", "The remaining notes are on the crystal's structure and ground state.", "The gap in r²SCAN is typically 20 to 30% too narrow, by our tests."], "structure": {"cell": {"a": 11.174, "b": 6.562, "c": 5.226}, "sites": [["Na", "4a", 0, 0, 0], ["Cd", "4c", 0.2182, 0.25, 0.4889], ["As", "4c", 0.3996, 0.25, 0.9348], ["O", "4c", 0.0402, 0.25, 0.6858], ["O", "4c", 0.3964, 0.25, 0.2559], ["O", "8d", 0.1714, 0.5486, 0.2934]], "relaxed_in": "r²SCAN", "starting_structure": "a measured one from the Crystallography Open Database"}, "values": {"static_permittivity": 7.03, "electronic_permittivity": 3.06, "ionic_permittivity": 3.96, "refractive_index": 1.75, "principal_refractive_indices": [1.735, 1.753, 1.761], "birefringence": 0.026, "reflectance_below_the_gap": 0.074, "electronic_polarisability_Å3_per_formula_unit": 9.32, "static_permittivity_tensor": [[7.36, 0, 0], [0, 7.22, 0], [0, 0, 6.49]], "electronic_permittivity_tensor": [[3.1, 0, 0], [0, 3.07, 0], [0, 0, 3.01]], "born_charges_e": [{"site": "Na", "mean": 1.07, "tensor": [[0.98, -0.2, 0.03], [-0.13, 1.0, -0.07], [-0.02, 0, 1.23]]}, {"site": "Cd", "mean": 2.47, "tensor": [[2.61, 0, 0.02], [0, 2.58, 0], [-0.02, 0, 2.21]]}, {"site": "As", "mean": 3.24, "tensor": [[3.32, 0, -0.2], [0, 3.24, 0], [0.27, 0, 3.16]]}, {"site": "O1", "mean": -1.68, "tensor": [[-2.51, 0, -0.23], [0, -1.23, 0], [-0.02, 0, -1.29]]}, {"site": "O2", "mean": -1.62, "tensor": [[-1.38, 0, 0.28], [0, -1.16, 0], [0.26, 0, -2.31]]}, {"site": "O3", "mean": -1.74, "tensor": [[-1.51, 0.31, 0.3], [0.43, -2.21, -0.06], [0.32, 0.01, -1.5]]}], "infrared_active_frequencies_cm-1": [96, 103, 116, 116, 129, 134, 149, 159, 174, 180, 186, 195, 225, 230, 259, 259, 264, 282, 290, 293, 348, 376, 382, 404, 419, 426, 455, 470, 744, 794, 803, 813, 823, 840, 873], "permittivity_that_each_adds": [0.04, 0.12, 0.03, 0.02, 0.22, 0.43, 0.05, 0.34, 0.0, 0.08, 0.03, 0.4, 0.35, 0.07, 0.12, 0.08, 0.03, 0.02, 0.01, 0.11, 0.15, 0.25, 0.25, 0.04, 0.01, 0.0, 0.21, 0.04, 0.19, 0.09, 0.01, 0.07, 0.11, 0.0, 0.0], "other_optical_frequencies_cm-1": [59, 65, 72, 93, 96, 97, 98, 116, 128, 132, 133, 154, 162, 162, 170, 179, 190, 194, 200, 239, 246, 254, 261, 262, 265, 323, 345, 351, 361, 372, 376, 413, 417, 418, 436, 466, 486, 746, 770, 774, 779, 787, 813, 815, 828, 840], "highest_polar_longitudinal_frequency_cm-1": 886}, "ground_state": {"method": "r²SCAN", "program": "dft", "energy_above_hull_meV_per_atom": 0, "magnetic_order": "none"}, "notes_on_the_results": {"notes": ["Of the 3.96 that the ions add to the mean permittivity, 0.43 comes from the vibration at 134 cm⁻¹ (kinetic energy 32% Cd, 32% Na, 20% O and 16% As), 0.40 from that at 195 cm⁻¹ (55% Cd, 17% O, 14% As and 14% Na) and 0.35 from that at 225 cm⁻¹ (69% Na and 20% O). The lowest vibration that adds 0.1 or more is at 103 cm⁻¹ (67% Na, 17% Cd and 16% O), and adds 0.12. The polar vibrations' mean frequency, weighted by what each adds and taken over inverse squares, is 197 cm⁻¹.", "The lowest optical vibration's kinetic energy is 30% Cd, 27% As, 23% Na and 20% O, and the highest one's 80% O and 20% As.", "The structure's symmetry forbids piezoelectricity."]}, "run_times": {"this_property": ["r²SCAN DFPT Γ-point phonons, permittivity and Born charges with their ground state (28 atoms, 48 k-points, further k-points of its own for the field's response): 3.7 min on 16 vCPUs (Intel Xeon)."]}}